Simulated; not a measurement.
{"formula": "HfVF6", "space_group": "Fm-3m", "property": "quasiparticle band gap", "method": {"name": "G₀W₀ from r²SCAN, without phonons or spin–orbit coupling, but for the values that name the coupling", "program": "VASP 6.6.1", "known_error": "In our tests on 16 magnetic insulators of 3d metals, G₀W₀ from r²SCAN missed the measured gap, mostly an optical one, by 0.35 eV on average and by 1.1 at worst, and was usually too narrow."}, "notes": ["The d orbitals of V are filled as in the ground state, but neither r²SCAN nor G₀W₀ has a U.", "Whether the gap is direct is judged in the zone of the magnetic cell, which is twice as large as the crystal's primitive cell and folds its bands.", "Excitations within a partly filled d shell can absorb light far below this gap.", "VASP gives the quasiparticle levels, in the ground state's magnetic order, and our own scripts extrapolate them in k-points and basis and interpolate them between k-points.", "The remaining notes are on the crystal's structure and ground state.", "r²SCAN+U can choose the wrong magnetic order, or give one to a crystal that really has none."], "structure": {"cell": {"a": 8.143}, "sites": [["Hf", "4a", 0, 0, 0], ["V", "4b", 0.5, 0.5, 0.5], ["F", "24e", 0.2456, 0, 0]], "relaxed_in": "r²SCAN+U (U = 1 eV on V)", "starting_structure": "a measured one from the Crystallography Open Database"}, "values": {"band_gap_eV": 4.81, "gap_type": "indirect, but nearly direct", "least_direct_gap_eV": 4.88, "numerical_error_eV": 0.18, "band_gap_with_spin_orbit_eV": 4.82, "band_gap_in_r²SCAN_eV": 2.5, "quasiparticle_weight_at_valence_top": 0.71, "quasiparticle_weight_at_conduction_bottom": 0.87}, "ground_state": {"method": "r²SCAN+U", "program": "our DFT code", "energy_above_hull_meV_per_atom": 0, "band_gap_eV": 3.07, "band_gap_with_spin_orbit_eV": 3.07, "magnetic_order": "antiferromagnetic"}, "notes_on_the_results": {"notes": ["By their charge within the atoms' spheres, the states at the top are 81% V d, and those at the bottom 9% F s. At the bottom, most of the charge lies between the spheres. At the k-points that were calculated, the lowest empty level with 35% or more of its charge in d orbitals lies 0.68 eV above the bottom. It has 71% in them, with most on Hf. In r²SCAN a d level is the lowest. In these runs r²SCAN's own gap is 2.50 eV, and these two states lie 2.59 eV apart in it. The electrons' permittivity ε∞, in the RPA on r²SCAN's orbitals, is 2.2 on the finest mesh. The quasiparticles' weights Z are 0.71 at the top and 0.87 at the bottom.", "Convergence: meshes of 2, 8 and 18 k-points, with the screening and the empty bands cut off at 100 eV, put the two edge states 4.40 eV apart. Extrapolating the mesh changes that by −0.01 eV, and extrapolating the basis by +0.42 eV. These steps are numerical, and only their sum is G₀W₀'s gap. The basis's effect was found on a coarse mesh, in the chemical cell with parallel spins, with cutoffs of up to 400 eV, and carried to these states by a fit on their orbitals. The gap's numerical error is about ±0.18 eV, mostly from the basis.", "With spin–orbit coupling and the spins along c, the gap is 4.82 eV and the lowest empty d level lies 0.57 eV above the bottom. The shifts are those of like states in self-consistent r²SCAN+U, at the edges' k-points and others near them in energy. That run has a U of 4 eV, starts from the collinear filling of the d orbitals, and tries no other."]}, "run_times": {"this_property": ["Our DFT code, r²SCAN+U single point with band energies (16 atoms, 216 k-points, bands at 4 k-points, spin-polarised): 8 s on 16 vCPUs (AMD EPYC)."]}}